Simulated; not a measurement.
{"formula": "ScAlN2", "space_group": "Pmc2_1", "property": "point defect", "of": {"defect": "interstitial Al"}, "method": {"name": "r²SCAN supercell at one k-point, searched from several starting structures in PBEsol, corrected for its size, and set against HSE06's band edges", "program": "VASP 6.6.1, with our DFT code for the band edges and the permittivity, our DFT code for the search for higher spins, and pydefect 0.10.1 for the correction", "known_error": "This sort of defect wasn't checked systematically, but donors' levels deeper than 0.1 eV were 0.4 eV from measured ones on average, and anion vacancies' 0.6 eV; formation energies were 0.5 eV off for Schottky and Frenkel pairs, nearly all in halides, and a like calculation of neutral oxygen vacancies was 0.8 eV off."}, "notes": ["Charges from +3 to +1 were calculated, in a supercell of 64 atoms whose images lie 9.9 Å apart. There, at one mean-value k-point, away from Γ, VASP relaxed five defect structures with PBEsol, and then, with r²SCAN, the best at each charge that the defect held. A relaxation stops, often at its first step in the second functional, once it is predicted to gain under 4 meV more in the first or 8 meV in the second, and that gain is counted. One that runs out of steps may have up to 50 meV left. The size correction (after Kumagai and Oba) uses a static permittivity of 9.8 to 15.4 by axis.", "The remaining notes are on the crystal's structure and ground state.", "The gap in r²SCAN is typically 20 to 30% too narrow, by our tests."], "values": {"host_band_gap_eV": 4.22, "stable_charges": null, "transition_levels": [{"charges": "+3/+2", "above_valence_band_eV": 3.0, "below_conduction_band_eV": 1.23}, {"charges": "+2/+1", "above_valence_band_eV": null, "below_conduction_band_eV": null}, {"charges": "+1/0", "above_valence_band_eV": null, "below_conduction_band_eV": null}], "formation_energy_with_fermi_level_at_valence_band_top_eV": {"+3": -4.32, "+2": -1.32, "+1": 1.99, "0": null}, "formation_energy_with_fermi_level_in_mid_gap_eV": 2.02, "growth_for_these_energies": {"favours_the_defect": "most", "chemical_potentials_from_elements_at_0_K_eV": {"Al": -0.21}, "in_equilibrium_with": ["the phases into which the crystal would decompose, in its place", "solid AlN from the Materials Project", "solid ScAl₃ from the Materials Project"]}, "opposite_growth": {"chemical_potentials_from_elements_at_0_K_eV": {"Al": -2.23}, "in_equilibrium_with": ["the phases into which the crystal would decompose, in its place", "N₂ gas at 1000 K and 1 bar", "solid ScN from the Materials Project"], "adds_to_formation_energy_eV": 2.03}, "unpaired_electrons": {"+3": 0, "+2": 1, "+1": null}, "capture_of_a_carrier": {"charge_before": 2, "captures": "hole", "zero_phonon_line_eV": 3.0, "relaxation_energy_eV": 0.66, "mean_phonon_energy_meV": 66, "huang_rhys_factor": null, "classical_barrier_to_nonradiative_capture_eV": null, "emission_peak_if_radiative_eV": 2.34, "emission_width_at_300_K_eV": 0.53}}, "structure": {"cell": {"a": 3.323, "b": 5.904, "c": 4.952}, "sites": [["Sc", "2a", 0, 0.1755, 0], ["Al", "2b", 0.5, 0.3403, 0.4814], ["N", "2a", 0, 0.1831, 0.5643], ["N", "2b", 0.5, 0.3594, 0.1015]], "relaxed_in": "r²SCAN", "starting_structure": "an ordered model of a disordered alloy, made by putting other elements into a structure from the Materials Project or the Crystallography Open Database and relaxing it with the learned potential PET-OMat"}, "ground_state": {"method": "r²SCAN", "program": "our DFT code", "energy_above_hull_meV_per_atom": 197, "magnetic_order": "none"}, "notes_on_the_results": {"notes": ["Aligned by the mean electrostatic potential, HSE06's valence-band top lies 0.62 eV below r²SCAN's, and its conduction-band bottom 0.20 eV above r²SCAN's, whose gap is 3.41 eV with the supercell's settings. Unless it is said below, a deep level stays put while those edges move, so its depth changes by that edge's shift.", "The level (+1/0) isn't given: a further electron may well be held like the one before it, but this method can't show how deeply. It isn't known whether the defect can turn negative.", "At a charge of +3, it has 6 N at 1.96 to 2.17 Å and 2 Al at 2.36 Å. At a charge of +2, with one unpaired electron and 45% of the atoms' spin on one Sc, it has 6 N at 1.97 to 2.23 Å and 2 Al at 2.36 Å. At a charge of +1, with two unpaired electrons and 37% of the atoms' spin on one Sc, it has 6 N at 1.94 to 2.24 Å.", "These energies put the crystal 197 meV per atom above its competing phases of other formulas, so it is taken as level with them, which narrows the chemical potentials' range or fixes them. From its element at 0 K, whatever else that would form, it costs 0.21 eV less.", "Where a closed shell's last filled and first empty orbitals lay close in energy and were at least partly localised, our DFT code relaxed it in r²SCAN both without spin and as a triplet. For the charge of +1, where they lay 0.37 eV apart, the triplet was then relaxed in VASP too, and there it lies 0.08 eV lower than the closed shell, and so takes its place. So the spin at +1 is unsure in r²SCAN. No state with opposed spins and no net moment was sought.", "At a charge of +2 the defect can capture a hole from the valence-band top, which frees 3.00 eV. The atoms then move, by 1.5 amu^½ Å in mass-weighted distance, and give 0.66 eV to phonons, so the emission peaks at 2.34 eV. Of that relaxation, 0.19 eV is the correction for the cell's size, mostly for the ions' polarisation beyond it. The motion and its forces are only those within the cell. By the forces that set off that motion, the phonons' mean energy is 66 meV. That makes the band 0.49 eV wide at half its height in the cold, and 0.53 eV at 300 K. The classical barrier to capture and the Huang–Rhys factor are too sensitive to the small forces that were left on the initial structure to be given. Any error in HSE06's gap passes into these energies. Stiff modes rule the phonons' mean energy, so a Huang–Rhys factor made from it would be a lower bound. In our tests in GaN, this method's emission peaks were 0.15 to 0.9 eV too low.", "N₂ is taken as no richer than at 1000 K and 1 bar, and all else is at 0 K. With the Fermi level near enough to the valence-band top its energy is below zero, so it would form until it had pushed the Fermi level back. No growth is in equilibrium with so unstable a crystal. Its own atoms' chemical potentials are on average 0.20 eV higher than those that are used, and one element's may be several times that, which would shift the formation energies, but not the levels.", "The size correction reaches 2.1 eV, so the energy at a charge of +3 is less sure. Each charge's spin was chosen in PBEsol, unless a triplet was run as above, and at a k-point that splits degenerate levels, so a higher one may be the true one. Only its likeliest places were calculated, so a lower one may have been missed. Only the nearest neighbours are listed, so longer bonds may be left out. HSE06 often makes so wide a gap too narrow, by a few tenths of an eV or, in the widest, by over 2 eV, so levels may lie further from one edge or both than is given, and one just inside the true gap may be missed. The edges' error also passes into the formation energies of charged states, and of those with a shallow or localised carrier.", "At some charges this defect may be lower with a carrier that traps itself beside it, since such a trap wasn't sought at every charge. So the values that this is likeliest to change aren't given, and the others are for the structures that were found.", "The remaining notes are on the crystal's structure and ground state.", "Another structure of this formula, one from the Materials Project in space group Pna2_1, lies 20 meV per atom below the crystal."]}, "run_times": {"this_property": ["Our DFT code, r²SCAN single point (8 atoms, 90 k-points): 6 s on 4 vCPUs (Intel Xeon).", "Our DFT code, HSE06 single point with band energies (8 atoms, 64 k-points, bands at 2 k-points): 16 s on 16 vCPUs (AMD EPYC).", "Our DFT code, r²SCAN single point with band energies (8 atoms, 250 k-points, bands at 4 k-points): 10 s on 4 vCPUs (Intel Xeon).", "Our DFT code, r²SCAN DFPT Γ-point phonons, permittivity and Born charges with their ground state (8 atoms, 90 k-points, further k-points of its own for the field's response): 10 s on 16 vCPUs (AMD EPYC).", "pydefect, finite-size charge corrections, 12 runs: 2 to 8 s each on 4 vCPUs, summing to 36 s.", "Our DFT code, r²SCAN relaxation of a supercell's atoms, to compare its spins, 2 runs (65 atoms, 1 k-point): 34 s (2 steps) and 2.0 min (spin-polarised, 4 steps) on 4 vCPUs (Intel Xeon).", "Its runs, timed or not, include those on the perfect crystal, and any on an element, but not those behind its hull of competing phases."]}}